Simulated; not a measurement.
{"material": "Ta", "structure_type": "bcc", "space_group": "Im-3m (229)", "method": "Plane-wave PAW DFT, on a perfect, fully ordered crystal. r²SCAN, PBEsol and RPBE each relaxed it at 0 K within its space group, and searched its primitive cell for a lower electronic or magnetic state. Each keeps its own lattice. The main method is r²SCAN, whose lattice and moments any further method takes, with no such search. Spin–orbit coupling is left out unless it's named. Each film or square line is a flawless single crystal at 295 K, with the bulk's bands, and with walls that are assumed to scatter every electron diffusely. Grain boundaries, liners, surface states and confinement are left out, so the narrowest widths only show that model's limit. It's solved in the relaxation-time approximation, in which each state takes the transport time of the nearest patch of the Fermi surface in the bulk's full Boltzmann solution for scattering by phonons. A mean is over 192 evenly spread orientations, as for long grains in series.", "lab_check": "This model passed its lab check on elemental metals' films. With diffuse faces the main method differed from 16 measured rises in resistivity of thin single-crystal films, of 6 elemental metals and nearly all from one laboratory, by 39% on average (12 too low), where our limit for passing is 50%, and gave about half of the one magnet's. It differed from 12 less certain values by a factor of 1.5 on average. An earlier study of this model missed a stricter limit on more films. Lines are unchecked. No compound has a firm check.", "conventional_cell_by_method": {"r²SCAN": {"a_A": 3.3048}, "PBEsol": {"a_A": 3.281}, "RPBE": {"a_A": 3.3394}}, "primitive_cell_in_r²SCAN": {"vectors_A": [[-1.6524, 1.6524, 1.6524], [1.6524, -1.6524, 1.6524], [1.6524, 1.6524, -1.6524]], "fractional_sites": [["Ta", 0.0, 0.0, 0.0]]}, "largest_difference_from_a_fuller_solution_on_the_Cartesian_axes_at_5_to_20_nm_percent": {"r²SCAN": 0.1, "PBEsol": 0.1, "RPBE": 0.1, "r²SCAN with spin–orbit coupling": 0.1}, "widths_nm": [2, 3, 4, 5, 7, 10, 15, 20, 30, 50], "mean_resistivity_uohm_cm": {"r²SCAN": {"bulk": 13.9, "film": [24.4, 21.0, 19.2, 18.1, 16.9, 15.9, 15.2, 14.9, 14.5, 14.3], "line": [35.2, 28.0, 24.4, 22.2, 19.7, 17.9, 16.5, 15.8, 15.1, 14.6]}, "PBEsol": {"bulk": 12.1, "film": [22.1, 18.9, 17.2, 16.1, 14.9, 14.0, 13.4, 13.0, 12.7, 12.5], "line": [32.4, 25.6, 22.1, 20.1, 17.7, 15.9, 14.6, 13.9, 13.3, 12.8]}, "RPBE": {"bulk": 14.0, "film": [24.6, 21.2, 19.3, 18.2, 17.0, 16.0, 15.3, 14.9, 14.6, 14.3], "line": [35.5, 28.3, 24.6, 22.4, 19.9, 18.0, 16.6, 15.9, 15.2, 14.7]}, "r²SCAN with spin–orbit coupling": {"bulk": 14.4, "film": [25.0, 21.6, 19.8, 18.7, 17.4, 16.5, 15.7, 15.4, 15.1, 14.8], "line": [35.9, 28.6, 25.0, 22.8, 20.3, 18.4, 17.0, 16.3, 15.7, 15.2]}}, "least_and_most_of_the_orientations_tried_in_r²SCAN_uohm_cm": {"film": {"5 nm": [17.5, 18.6], "10 nm": [15.6, 16.1], "20 nm": [14.7, 15.0]}, "line": {"5 nm": [21.5, 23.1], "10 nm": [17.6, 18.3], "20 nm": [15.7, 16.0]}}, "by_top_face_in_r²SCAN_uohm_cm": {"(001), with the current along [100]": {"film": {"5 nm": 18.6, "10 nm": 16.1, "20 nm": 15.0}, "line": {"5 nm": 23.1, "10 nm": 18.3, "20 nm": 16.0}}, "(001), with the current at right angles to [100]": {"film": {"5 nm": 18.6, "10 nm": 16.1, "20 nm": 15.0}, "line": {"5 nm": 23.1, "10 nm": 18.3, "20 nm": 16.0}}, "(110), with the current along [1-11]": {"film": {"5 nm": 17.8, "10 nm": 15.8, "20 nm": 14.8}, "line": {"5 nm": 21.5, "10 nm": 17.6, "20 nm": 15.7}}, "(110), with the current at right angles to [1-11]": {"film": {"5 nm": 18.1, "10 nm": 15.9, "20 nm": 14.9}, "line": {"5 nm": 22.1, "10 nm": 17.8, "20 nm": 15.8}}, "(111), with the current along [10-1]": {"film": {"5 nm": 17.9, "10 nm": 15.8, "20 nm": 14.8}, "line": {"5 nm": 22.2, "10 nm": 17.9, "20 nm": 15.8}}, "(111), with the current at right angles to [10-1]": {"film": {"5 nm": 17.9, "10 nm": 15.8, "20 nm": 14.8}, "line": {"5 nm": 22.1, "10 nm": 17.8, "20 nm": 15.8}}}, "mean_resistivity_of_a_10_nm_line": {"range_across_methods_as_percent_of_their_mean": 14.0, "over_copper's_in_the_same_functional": {"r²SCAN": 2.2, "PBEsol": 1.98, "RPBE": 2.07, "r²SCAN with spin–orbit coupling": 2.27}}, "mean_resistivity_of_a_5_nm_line": {"range_across_methods_as_percent_of_their_mean": 12.0, "over_copper's_in_the_same_functional": {"r²SCAN": 1.53, "PBEsol": 1.4, "RPBE": 1.45, "r²SCAN with spin–orbit coupling": 1.57}}, "run_times": ["r²SCAN relaxation of the crystal, with a search for lower electronic states, in the DFT code (1 atoms): 34 s on 16 vCPUs (AMD EPYC).", "PBEsol relaxation of the crystal, with a search for lower electronic states, in the DFT code (1 atoms): 15 s on 32 vCPUs (AMD EPYC).", "RPBE relaxation of the crystal, with a search for lower electronic states, in the DFT code (1 atoms): 22 s on 32 vCPUs (AMD EPYC).", "r²SCAN phonons and phonon-limited resistivity, in the DFT code (1 atoms): 167 s on 32 vCPUs (AMD EPYC).", "PBEsol phonons and phonon-limited resistivity, in the DFT code (1 atoms): 116 s on 32 vCPUs (AMD EPYC).", "RPBE phonons and phonon-limited resistivity, in the DFT code (1 atoms): 112 s on 32 vCPUs (AMD EPYC).", "r²SCAN with spin–orbit coupling phonons and phonon-limited resistivity, in the DFT code (1 atoms): 690 s on 32 vCPUs (AMD EPYC)."]}